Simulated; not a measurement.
{"material": "amorphous Si₄₅N₃₉C₁₆ at 2.666 g/cm³", "nominal_atomic_percent": {"C": 16.0, "N": 39.0, "Si": 45.0}, "how_its_cells_were_made": "Learned potentials (NEPs) cooled 6 melts of about 100 atoms (starting temperature 4000 to 4600 K) at 8.8 to 41 K/ps, at the stated density. Of several coolings of each, the amorphous one of lowest energy was annealed by the learned potential PET-MAD. The amorphous ones were 1 from NEP89 and 5 from the NEP fitted to PBEsol. VASP, in r²SCAN+rVV10 without spin, then relaxed each glass's atoms at 0 K. Springs hindered gas molecules from forming while it was hot. The density is an input. So fast a quench leaves far more dangling bonds than a real film has, and the composition may really crystallise or unmix.", "cell": "Number 2 of 6. One cell's values scatter about the glass's.", "atoms_in_the_cell": {"C": 16, "N": 40, "Si": 46}, "structure": {"method": "A learned potential's quench, last relaxed in r²SCAN+rVV10 by our DFT code.", "cubic_cell_side_angstrom": 10.839, "positions_angstrom": {"C": [[8.41, 10.25, 2.07], [0.84, 4.51, 4.0], [5.34, 6.65, 6.89], [9.53, 2.48, 3.09], [10.07, 1.04, 7.11], [0.53, 3.41, 9.17], [10.22, 7.24, 2.61], [7.39, 10.43, 5.9], [7.33, 2.78, 0.31], [6.5, 9.14, 0.38], [5.63, 1.32, 9.09], [4.92, 1.14, 1.55], [7.36, 7.67, 2.43], [1.79, 5.15, 6.94], [1.58, 10.54, 5.6], [1.84, 0.95, 8.25]], "N": [[3.12, 6.33, 4.79], [8.41, 7.26, 6.26], [6.2, 5.94, 4.5], [1.25, 2.61, 1.45], [5.03, 1.19, 4.69], [9.44, 8.97, 4.48], [6.0, 5.28, 1.4], [10.79, 6.82, 8.65], [4.64, 9.9, 6.46], [1.53, 2.69, 6.05], [2.76, 0.33, 2.97], [4.45, 3.93, 5.36], [6.46, 2.93, 3.16], [9.08, 8.42, 10.58], [8.28, 2.76, 8.36], [8.54, 0.24, 9.64], [0.39, 7.29, 5.85], [9.51, 9.1, 7.37], [0.22, 9.73, 9.39], [8.51, 5.84, 0.4], [4.98, 9.03, 8.74], [9.86, 3.87, 6.65], [6.43, 6.82, 9.78], [2.35, 0.24, 0.25], [4.1, 7.02, 10.74], [5.36, 4.57, 9.44], [7.22, 5.03, 7.2], [0.34, 0.23, 2.75], [1.37, 8.62, 3.48], [10.66, 4.57, 1.33], [2.94, 10.67, 8.26], [1.18, 7.84, 0.3], [8.19, 4.9, 2.72], [3.55, 3.1, 7.86], [1.85, 5.25, 10.27], [3.4, 2.61, 10.24], [2.25, 6.38, 2.04], [5.44, 9.86, 3.5], [7.47, 2.91, 5.4], [2.87, 8.1, 6.96]], "Si": [[8.1, 3.32, 3.64], [7.55, 4.47, 0.91], [8.22, 9.95, 0.14], [7.74, 7.42, 0.3], [9.55, 5.74, 1.8], [6.11, 5.69, 8.34], [6.59, 9.37, 2.25], [8.49, 9.01, 5.95], [1.52, 10.32, 3.83], [1.63, 10.63, 9.59], [4.57, 8.23, 7.25], [8.89, 8.57, 2.85], [4.81, 10.7, 8.25], [4.66, 5.68, 5.31], [0.55, 4.12, 5.8], [5.71, 2.75, 4.74], [7.49, 1.74, 9.55], [10.71, 8.12, 9.98], [4.69, 2.97, 9.12], [10.01, 2.7, 8.02], [8.12, 3.65, 6.87], [9.74, 10.48, 8.38], [2.45, 6.59, 0.32], [1.01, 5.27, 8.69], [2.97, 3.65, 6.41], [1.03, 1.09, 6.56], [6.79, 6.05, 2.87], [5.77, 10.51, 5.15], [0.14, 3.43, 2.63], [4.44, 0.45, 3.13], [0.88, 3.87, 0.18], [5.29, 5.74, 10.75], [1.04, 7.69, 2.04], [1.62, 0.94, 1.78], [10.04, 7.46, 7.16], [8.75, 0.78, 5.53], [10.81, 7.94, 4.31], [5.36, 8.23, 10.17], [9.52, 0.68, 3.13], [2.76, 9.8, 6.61], [3.89, 1.16, 0.14], [7.01, 6.33, 6.06], [2.15, 5.6, 3.55], [2.05, 6.79, 6.18], [2.25, 2.59, 8.9], [6.26, 2.24, 1.61]]}}, "density": {"method": "It's an input.", "g_per_cm3": 2.67}, "pressure": {"method": "The static pressure at that density, in r²SCAN+rVV10 by our DFT code.", "known_error": "It was within 1.5 GPa of VASP's in 19 films. It depends on the quench, and isn't a prediction of a deposited film's stress.", "gpa": -6.4}, "thermal_conductivity": {"method": "Calculated by the harmonic theory of Allen and Feldman, in r²SCAN+rVV10 without spin, by our plane-wave PAW DFT code. That relaxed the cell's atoms again at its volume, to 0.003 eV/Å, and found its force constants by perturbation theory, at 500 eV and the k-point (¼, ¼, ¼). They were interpolated to 4×4×4 wavevectors, with the long-ranged forces of the Born charges. A mode's diffusivity sums its couplings to the others by the heat flux, and we gave that sum's delta function a Gaussian's standard deviation of 1.7 meV, which is four spacings of the lower half of the modes. The modes have Bose–Einstein statistics, and the structure is frozen at every temperature. Anharmonicity, the long free paths of sound waves, any electrons' heat and a film's interfaces are left out.", "known_error": "It failed its check, and can read far too low. For 17 films of silicon nitride, silicon and carbon at room temperature, it gave a median 0.7 of the measured value, and 0.4 to 1.0 for eight in ten. It told them apart no better than one constant does. Hydrogenated silicon came out at a third of the measured value, and a bulk diamond-like carbon at under a tenth. Three carbon films read 0.8 to 1.5 at room temperature, and 0.4 to 0.9 at 100 K.", "cautions": ["Some of these results are doubtful; see the notes after them."], "at_300_k_w_per_m_k": 1.27, "along_x_y_and_z_at_300_k_w_per_m_k": [1.23, 1.25, 1.34], "by_temperature_w_per_m_k": {"100 K": 0.471, "150 K": 0.766, "200 K": 0.99, "250 K": 1.15, "300 K": 1.27, "400 K": 1.43, "500 K": 1.53, "600 K": 1.58}, "notes_on_the_results": {"cautions": ["In this cell, halving or doubling the Gaussian changes the value at 100 K by 16%."]}}, "dielectric_response": {"method": "Perturbation theory in r²SCAN+rVV10 by our DFT code, on a shifted 2×2×2 mesh, with the ions' part from the harmonic modes at Γ. One soft mode can dominate that part in a cell.", "known_error": "These weren't checked against measurements, and defect levels in a quenched cell's gap can inflate them. In 16 cells the electronic constant was a median 7% above that of a method in VASP, and the static one 11%.", "electronic_dielectric_constant": 4.85, "static_dielectric_constant": 10.6, "mean_born_charges_e": {"C": -2.32, "N": -2.59, "Si": 3.06}}, "run_times": ["r²SCAN+rVV10 relaxation, perturbation theory with a field and Allen–Feldman sums in our DFT code (102 atoms): 684 s on 16 vCPUs (AMD EPYC)."]}